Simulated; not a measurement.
{"formula": "Co3Ge2", "space_group": "Cmcm", "property": "a calculation that gave no result", "of": {"calculation": "magnetocrystalline anisotropy", "settings": {"functional": "r2SCAN", "self-consistent": false}}, "method": {"name": "magnetocrystalline anisotropy, for the crystal as relaxed in r²SCAN", "program": "dft"}, "notes": ["The remaining notes are on the crystal's structure and ground state.", "r²SCAN puts the magnetic metals Cr, Fe and Co too low in energy beside many of their compounds, so one that has been made can seem unstable, most of all where that element is among its competing phases.", "r²SCAN can give a metal moments that are too large, or that the real one lacks, and can choose the wrong order."], "caution": "The crystal's structure or ground state is in some doubt; see the notes after the results.", "structure": {"cell": {"a": 2.916, "b": 11.761, "c": 7.291}, "sites": [["Co", "4c", 0, 0.471, 0.25], ["Co", "8f", 0, 0.3382, 0.5588], ["Ge", "4a", 0, 0, 0], ["Ge", "4c", 0, 0.2701, 0.25]], "relaxed_in": "r²SCAN", "starting_structure": "a calculated one from the Alexandria database"}, "ground_state": {"method": "r²SCAN", "program": "dft", "energy_above_hull_meV_per_atom": 142, "magnetic_order": "ferrimagnetic"}, "notes_on_the_results": {"notes": ["The anisotropy is not settled, since the spins' response to spin–orbit coupling comes out unstable. An unstable response may be the method's fault, or the calculated collinear order may be no minimum.", "The remaining notes are on the crystal's structure and ground state.", "Another structure of this formula, one from OQMD in space group R-3m, lies 83 meV per atom below the crystal."]}, "run_times": {"this_calculation": ["r²SCAN single point with force-theorem magnetic anisotropy, stopped by an error, 3 runs (10 atoms, 375 k-points, spin-polarised): 69 s to 2.6 min each on 16 vCPUs (Intel Xeon), summing to 5.0 min."]}}